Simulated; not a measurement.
{"material": "amorphous Ti₆₁Nb₃₉ oxide", "family": "optical oxide films and glasses", "design": {"base": "Nb", "second": "Ti", "second_percent": 61, "third": null, "third_percent": 0, "fourth": null, "fourth_percent": 0}, "nominal_atomic_percent": {"Nb": 12.21, "O": 68.7, "Ti": 19.09}, "method": "One cell of this glass, which learned potentials quenched from the melt and DFT then relaxed. One cell's values scatter about the glass's. Springs kept the hot anions from pairing. So fast a quench leaves more disorder than a real glass has, and the composition may really crystallise or unmix. VASP then calculated the cells in r²SCAN+rVV10 at one k-point, without spin. A cell counts as relaxed if no force is over 0.15 eV/Å. A learned potential proposes how the ions follow a strain or a field, and directions in which it slides are pinned. That can leave one cell's modulus a fifth too high. The moduli are Voigt's averages, an upper bound. Neighbours are counted within 1.32 times the cation's usual distance to its three nearest anions, and their means are over the cations. The mean bond length averages each kind of bond's median. The formation energy is from the elements' crystals and molecules, whose runs had their own cutoff and k-meshes, with no correction. The electrons' responses are plain r²SCAN's. The spectrum is of independent electrons on a finer mesh, with the empty bands raised by HSE06's shift. Tauc's line is fitted where α is 30,000 to 200,000 per cm, and no gap is given where it ends well below the cells' lowest transitions. The index is at 633 nm, from ε∞ in a finite field, with that spectrum's dispersion.", "check_against_measurements": {"summary": "Against measurements on dense films and bulk glasses of oxides and oxynitrides, this method's mean error, and its root-mean-square error in a change, were: density 1% low and 5% (45 cases); Young's modulus 18% low and 21% (29 cases); index 1% high and 3% (34 cases); dielectric constant κ 3% low and 37% (76 cases); Tauc gap 13% low and 23% (31 cases, and 1 with no value). Over amorphous materials of all sorts, they were 1% high and 2% for 50 bond lengths, and 1% high and 13% for 53 coordination numbers. No formation energy or thermal conductivity was compared.", "properties": {"density": {"bar": "met", "least_change_taken_as_resolved": "12%"}, "Young's modulus": {"bar": "missed, with an error in a change of 21% (23% among films), against a bar of 11% and 64% for predicting no change", "least_change_taken_as_resolved": "26%"}, "refractive index": {"bar": "missed, with an error in a change of 4.1% among films, against a bar of 3.5% and 19% for predicting no change", "least_change_taken_as_resolved": "7%"}, "dielectric constant κ": {"bar": "missed, with an error in a change of 37% (45% among films), against a bar of 15% and 90% for predicting no change", "least_change_taken_as_resolved": "57%"}, "Tauc gap": {"bar": "missed, with an error in a change of 23%, against a bar of 9% and 39% for predicting no change", "least_change_taken_as_resolved": "26%"}, "mean bond length": {"bar": "missed, with an error in a change of 2.7% among films, against a bar of 2% and 22% for predicting no change", "least_change_taken_as_resolved": "4%"}, "mean coordination number": {"bar": "missed, with an error in a change of 13% (15% among films), against a bar of 10% and 69% for predicting no change", "least_change_taken_as_resolved": "17%"}}}, "atoms_in_the_cell": {"Nb": 12, "O": 68, "Ti": 19}, "density_g_per_cm3": 4.22, "youngs_modulus_gpa": 105.903, "mean_coordination": 5.645, "mean_bond_length_angstrom": 1.941, "formation_energy_ev_per_atom": -3.117, "static_dielectric_constant": 27.741, "refractive_index": 2.335, "tauc_gap_ev": 4.101, "bulk_modulus_gpa": 89.633, "shear_modulus_gpa": 40.636, "electronic_dielectric_constant": 5.138, "hse06_gap_between_levels_at_gamma_ev": 4.116, "failures": [], "structure_from_the_learned_potential": {"cubic_cell_side_angstrom": 10.686, "positions_angstrom": {"Nb": [[1.297, 6.795, 9.279], [1.509, 1.075, 0.965], [8.582, 2.433, 9.743], [5.966, 6.8, 1.866], [9.055, 4.255, 1.724], [5.45, 6.672, 5.428], [7.813, 8.863, 4.255], [3.499, 8.931, 5.027], [8.821, 3.667, 6.883], [7.096, 1.545, 2.685], [10.674, 2.41, 3.969], [3.676, 4.03, 8.618]], "O": [[3.471, 10.145, 6.342], [0.681, 6.032, 4.751], [5.588, 10.324, 0.114], [7.839, 3.715, 8.546], [5.616, 2.146, 1.451], [7.467, 0.047, 4.128], [1.36, 8.805, 5.34], [5.731, 0.607, 7.138], [3.521, 1.942, 5.465], [9.913, 5.145, 7.218], [3.594, 7.114, 5.622], [2.29, 1.95, 7.93], [9.638, 9.067, 4.108], [7.822, 6.763, 8.721], [9.637, 8.234, 7.279], [1.476, 0.069, 9.921], [2.77, 9.469, 3.372], [5.215, 5.138, 1.274], [0.213, 10.534, 1.806], [0.814, 0.74, 4.176], [8.184, 5.83, 1.212], [7.316, 8.075, 2.662], [5.383, 8.572, 4.682], [4.484, 3.686, 3.454], [0.249, 5.391, 1.502], [1.885, 4.962, 9.518], [6.376, 2.132, 4.566], [9.84, 3.906, 10.62], [9.009, 1.865, 3.506], [0.382, 10.626, 7.37], [8.985, 8.687, 0.063], [0.808, 8.229, 2.423], [10.025, 2.495, 8.346], [1.343, 2.417, 10.272], [1.68, 8.682, 8.603], [3.003, 9.971, 0.928], [5.493, 0.189, 2.885], [4.696, 5.553, 8.841], [6.745, 9.025, 8.581], [10.29, 6.644, 9.813], [9.96, 4.31, 3.37], [7.651, 9.664, 6.236], [3.119, 1.695, 1.688], [8.156, 2.601, 0.974], [4.557, 7.88, 1.937], [4.27, 8.209, 9.267], [3.974, 0.131, 8.89], [10.541, 3.261, 5.723], [1.818, 3.762, 4.09], [1.253, 6.684, 7.365], [7.588, 4.335, 5.659], [2.525, 4.375, 6.721], [2.249, 7.606, 0.1], [9.786, 0.834, 10.175], [2.492, 4.305, 1.571], [7.335, 3.724, 2.841], [7.604, 7.304, 5.431], [0.506, 2.53, 1.923], [7.936, 0.156, 1.648], [2.625, 6.501, 2.909], [3.966, 3.317, 10.27], [7.24, 1.188, 9.369], [6.102, 5.959, 3.697], [5.941, 7.13, 7.165], [8.356, 1.767, 6.476], [6.511, 7.29, 0.059], [4.953, 4.807, 5.633], [4.709, 2.865, 7.656]], "Ti": [[8.474, 7.014, 10.372], [4.258, 3.611, 1.528], [0.729, 1.265, 8.578], [7.824, 8.079, 7.214], [7.068, 0.78, 5.875], [2.986, 9.504, 9.769], [4.626, 0.439, 1.431], [5.959, 10.585, 9.04], [0.609, 8.856, 7.05], [0.821, 5.134, 6.27], [1.255, 5.332, 3.124], [6.296, 3.989, 4.309], [2.533, 8.034, 1.911], [3.396, 3.64, 5.082], [3.848, 1.22, 7.16], [5.663, 7.18, 9.047], [9.36, 10.301, 0.754], [1.099, 4.08, 0.402], [0.686, 9.555, 3.69]]}}, "structure_relaxed_by_dft": {"cubic_cell_side_angstrom": 10.699, "positions_angstrom": {"Nb": [[1.314, 6.788, 9.283], [1.488, 1.054, 0.962], [8.602, 2.421, 9.771], [5.986, 6.818, 1.875], [9.067, 4.258, 1.734], [5.457, 6.68, 5.452], [7.818, 8.865, 4.266], [3.526, 8.95, 5.015], [8.831, 3.66, 6.907], [7.117, 1.544, 2.688], [10.687, 2.422, 3.98], [3.673, 4.04, 8.648]], "O": [[3.489, 10.173, 6.327], [0.669, 6.065, 4.756], [5.536, 10.352, 0.105], [7.842, 3.701, 8.567], [5.62, 2.147, 1.482], [7.48, 0.045, 4.127], [1.364, 8.83, 5.343], [5.743, 0.62, 7.152], [3.54, 1.965, 5.467], [9.919, 5.152, 7.208], [3.601, 7.133, 5.626], [2.292, 1.975, 7.929], [9.647, 9.089, 4.134], [7.826, 6.759, 8.726], [9.655, 8.27, 7.309], [1.499, 0.079, 9.913], [2.766, 9.479, 3.368], [5.227, 5.145, 1.298], [0.204, 10.529, 1.803], [0.83, 0.746, 4.143], [8.202, 5.834, 1.212], [7.336, 8.083, 2.663], [5.397, 8.593, 4.68], [4.487, 3.709, 3.467], [0.241, 5.39, 1.495], [1.877, 4.949, 9.515], [6.378, 2.134, 4.548], [9.841, 3.906, 10.634], [9.023, 1.868, 3.498], [0.425, 10.628, 7.388], [8.98, 8.694, 0.031], [0.801, 8.23, 2.422], [10.02, 2.477, 8.35], [1.331, 2.417, 10.279], [1.721, 8.677, 8.606], [2.968, 9.978, 0.936], [5.498, 0.164, 2.888], [4.678, 5.582, 8.857], [6.774, 9.039, 8.606], [10.316, 6.643, 9.828], [9.983, 4.311, 3.383], [7.635, 9.668, 6.239], [3.098, 1.69, 1.685], [8.172, 2.587, 0.995], [4.559, 7.878, 1.946], [4.306, 8.245, 9.292], [3.965, 0.131, 8.868], [10.56, 3.247, 5.739], [1.81, 3.793, 4.108], [1.249, 6.704, 7.367], [7.599, 4.328, 5.667], [2.528, 4.402, 6.72], [2.249, 7.613, 0.094], [9.825, 0.839, 10.227], [2.49, 4.313, 1.581], [7.357, 3.752, 2.849], [7.624, 7.305, 5.446], [0.506, 2.538, 1.909], [7.928, 0.137, 1.643], [2.621, 6.523, 2.924], [3.968, 3.332, 10.303], [7.279, 1.147, 9.392], [6.103, 5.974, 3.71], [5.941, 7.176, 7.179], [8.375, 1.769, 6.434], [6.531, 7.295, 0.064], [4.964, 4.817, 5.655], [4.705, 2.869, 7.683]], "Ti": [[8.502, 7.006, 10.372], [4.264, 3.629, 1.547], [0.748, 1.272, 8.583], [7.842, 8.089, 7.227], [7.074, 0.776, 5.866], [2.995, 9.512, 9.78], [4.604, 0.439, 1.453], [5.964, 10.588, 9.045], [0.63, 8.854, 7.054], [0.824, 5.137, 6.26], [1.244, 5.364, 3.128], [6.312, 4.004, 4.318], [2.531, 8.057, 1.908], [3.394, 3.661, 5.089], [3.858, 1.224, 7.17], [5.682, 7.189, 9.068], [9.354, 10.293, 0.757], [1.101, 4.06, 0.413], [0.683, 9.572, 3.698]]}}, "run_times": ["melt and quench on the learned potential PET-MAD-S 1.6 (with VASP's single points, to correct its pressure), 6 runs (99 atoms): 5,924 to 7,770 s each on 4 vCPUs (AMD EPYC).", "r²SCAN+rVV10 relaxation in VASP, 6 runs (99 atoms): 345 to 3,491 s each on 16 vCPUs (AMD EPYC, Intel Xeon).", "r²SCAN response to a field in VASP, 4 runs (99 atoms): 1,299 to 3,064 s each on 16 vCPUs (AMD EPYC, Intel Xeon).", "r²SCAN+rVV10 force constants in VASP, 4 runs (99 atoms): 903 to 1,934 s each on 16 vCPUs (AMD EPYC, Intel Xeon).", "r²SCAN+rVV10 elastic constants in VASP, 6 runs (99 atoms): 1,286 to 4,042 s each on 16 vCPUs (AMD EPYC, Intel Xeon).", "HSE06 levels in VASP, 4 runs (99 atoms): 243 to 358 s each on 16 vCPUs (AMD EPYC, Intel Xeon).", "r²SCAN optical spectrum in VASP, 4 runs (99 atoms): 573 to 995 s each on 16 vCPUs (AMD EPYC, Intel Xeon)."]}